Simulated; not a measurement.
{"series": "Responses to fields and strains: Fluorite oxides with 6 Pr on cation sites and 3 anion vacancies, in a cell of 32 formula units, stress-free", "what_changes": "the host", "about": "These values are gathered from the members' own records, and the series may have further members that aren't given here. A pair of members is compared in the methods that have both. The methods disagree on it if two put it in opposite orders, each by more than any stated margin, and it's otherwise too close to tell if one is within that margin. Signs are counted likewise. A percentage is null where the mean size is within the margin. Agreement between methods doesn't show that they're right.", "quantities": [{"quantity": "the polar phase's mean static permittivity", "methods_and_checks": ["DFT, for one domain at 0 K, from structures that the learned potential PET-MAD proposed. Each functional has its own relaxations. Against measurements, the static permittivity of stress-free cells in r²SCAN+rVV10 had errors of −31 to +145% (8 values) in HfO2 and its alloys and −11 to +27% (6 values) in ZrO2 and its alloys."], "members": [{"member": "Hf0.5Zr0.5O2", "note": "In every method the polar cell lies 44% of the way from the pure phase to the tetragonal phase, so its piezoelectric constants can be far from an undistorted one's.", "r²SCAN+rVV10": 26.7, "r²SCAN": 26.0}, {"member": "HfO2", "note": "In every method the polar cell lies 29 to 33% of the way from the pure phase to the tetragonal phase, so its piezoelectric constants can be far from an undistorted one's.", "r²SCAN+rVV10": 22.9, "r²SCAN": 24.0, "PBEsol": 24.5, "LDA": 22.9, "HSE06": 23.3}, {"member": "ZrO2", "note": "No value in r²SCAN+rVV10. It relaxed to a structure nearer to the tetragonal phase."}], "agreement": {"margin": 0.3, "all methods": {"on_each_member's_sign": {"agree": 2, "disagree": 0}, "on_each_pair's_order": {"agree": 1, "disagree": 0}}, "r²SCAN against r²SCAN+rVV10": {"on_each_member's_sign": {"agree": 2, "disagree": 0}, "on_each_pair's_order": {"agree": 1, "disagree": 0}, "mean_difference": 0.2, "mean_absolute_difference_as_percent_of_the_mean_size": 3.6, "mean_absolute_difference_in_changes_between_members_as_percent_of_their_mean_size": 47.4}}}, {"quantity": "the polar phase's e33, in C/m²", "methods_and_checks": ["DFT, for one domain at 0 K, from structures that the learned potential PET-MAD proposed. Each functional has its own relaxations. Signs are for an axis along the polarisation, as counted from the fluorite structure. This quantity wasn't checked against measurements in HfO2 or ZrO2."], "members": [{"member": "Hf0.5Zr0.5O2", "note": "In every method the polar cell lies 44% of the way from the pure phase to the tetragonal phase, so its piezoelectric constants can be far from an undistorted one's.", "r²SCAN": -0.25}, {"member": "HfO2", "note": "In every method the polar cell lies 29 to 33% of the way from the pure phase to the tetragonal phase, so its piezoelectric constants can be far from an undistorted one's.", "r²SCAN": -0.77, "PBEsol": -0.79, "LDA": -0.86, "HSE06": -0.77}, {"member": "ZrO2", "note": "No value in r²SCAN+rVV10. It relaxed to a structure nearer to the tetragonal phase."}]}, {"quantity": "the polar phase's d33 with its plane clamped, in pm/V", "methods_and_checks": ["DFT, for one domain at 0 K, from structures that the learned potential PET-MAD proposed. Each functional has its own relaxations. Signs are for an axis along the polarisation, as counted from the fluorite structure. This quantity wasn't checked against measurements in HfO2 or ZrO2."], "members": [{"member": "Hf0.5Zr0.5O2", "note": "In every method the polar cell lies 44% of the way from the pure phase to the tetragonal phase, so its piezoelectric constants can be far from an undistorted one's.", "r²SCAN": -0.67}, {"member": "HfO2", "note": "In every method the polar cell lies 29 to 33% of the way from the pure phase to the tetragonal phase, so its piezoelectric constants can be far from an undistorted one's.", "r²SCAN": -2.26, "PBEsol": -2.35, "LDA": -2.45, "HSE06": -2.18}, {"member": "ZrO2", "note": "No value in r²SCAN+rVV10. It relaxed to a structure nearer to the tetragonal phase."}]}, {"quantity": "the tetragonal phase's mean static permittivity", "methods_and_checks": ["DFT, for one domain at 0 K, from structures that the learned potential PET-MAD proposed. Each functional has its own relaxations. Against measurements, the static permittivity of stress-free cells in r²SCAN+rVV10 had errors of −31 to +145% (8 values) in HfO2 and its alloys and −11 to +27% (6 values) in ZrO2 and its alloys."], "members": [{"member": "Hf0.5Zr0.5O2", "note": "In r²SCAN+rVV10 it's nearer to the cubic phase than to the tetragonal one. In every method the tetragonal cell has distorted with the cell's own period, and only 31 to 37% of the Hf and Zr that could have eight bonds keep them. That can halve its permittivity. In r²SCAN+rVV10 the tetragonal cell would deform if it were wholly free, so its permittivity is only that of a held cell. The other methods weren't tested for that. The tetragonal phase's atoms moved further after its cell was relaxed, which leaves a stress of 0.6 GPa in PBEsol.", "PBEsol": 29.6, "LDA": 27.3, "HSE06": 28.9}, {"member": "HfO2", "note": "In r²SCAN+rVV10 it's nearer to the cubic phase than to the tetragonal one. In every method the tetragonal cell has distorted with the cell's own period, and only 25 to 31% of the Hf and Zr that could have eight bonds keep them. That can halve its permittivity.", "r²SCAN+rVV10": 28.3, "r²SCAN": 28.0, "PBEsol": 30.4, "LDA": 28.4, "HSE06": 27.0}, {"member": "ZrO2", "note": "In r²SCAN+rVV10 it's nearer to the cubic phase than to the tetragonal one. In every method the tetragonal cell has distorted with the cell's own period, and only 31 to 43% of the Hf and Zr that could have eight bonds keep them. That can halve its permittivity.", "r²SCAN+rVV10": 32.1, "r²SCAN": 32.9, "PBEsol": 33.7, "HSE06": 31.1}]}, {"quantity": "the monoclinic phase's mean static permittivity", "methods_and_checks": ["DFT, for one domain at 0 K, from structures that the learned potential PET-MAD proposed. Each functional has its own relaxations. Against measurements, the static permittivity of stress-free cells in r²SCAN+rVV10 had errors of −31 to +145% (8 values) in HfO2 and its alloys and −11 to +27% (6 values) in ZrO2 and its alloys."], "members": [{"member": "Hf0.5Zr0.5O2", "note": "In r²SCAN and HSE06 the monoclinic cell lies 26 to 28% of the way from the pure phase to the tetragonal phase, so its permittivity can be far from an undistorted one's.", "r²SCAN+rVV10": 19.4, "r²SCAN": 20.1, "PBEsol": 20.1, "LDA": 18.9, "HSE06": 19.7}, {"member": "HfO2", "r²SCAN+rVV10": 18.6, "r²SCAN": 18.9, "PBEsol": 19.3, "LDA": 18.5, "HSE06": 18.1}, {"member": "ZrO2", "r²SCAN+rVV10": 21.0, "r²SCAN": 21.2, "PBEsol": 21.6, "LDA": 20.4, "HSE06": 20.4}], "agreement": {"margin": 0.2, "all methods": {"on_each_member's_sign": {"agree": 3, "disagree": 0}, "on_each_pair's_order": {"agree": 3, "disagree": 0}}, "r²SCAN against r²SCAN+rVV10": {"on_each_member's_sign": {"agree": 3, "disagree": 0}, "on_each_pair's_order": {"agree": 3, "disagree": 0}, "mean_difference": 0.4, "mean_absolute_difference_as_percent_of_the_mean_size": 2.0, "mean_absolute_difference_in_changes_between_members_as_percent_of_their_mean_size": 20.8}, "PBEsol against r²SCAN+rVV10": {"on_each_member's_sign": {"agree": 3, "disagree": 0}, "on_each_pair's_order": {"agree": 3, "disagree": 0}, "mean_difference": 0.667, "mean_absolute_difference_as_percent_of_the_mean_size": 3.4, "mean_absolute_difference_in_changes_between_members_as_percent_of_their_mean_size": 4.2}, "LDA against r²SCAN+rVV10": {"on_each_member's_sign": {"agree": 3, "disagree": 0}, "on_each_pair's_order": {"agree": 3, "disagree": 0}, "mean_difference": -0.4, "mean_absolute_difference_as_percent_of_the_mean_size": 2.0, "mean_absolute_difference_in_changes_between_members_as_percent_of_their_mean_size": 20.8}, "HSE06 against r²SCAN+rVV10": {"on_each_member's_sign": {"agree": 3, "disagree": 0}, "on_each_pair's_order": {"agree": 3, "disagree": 0}, "mean_difference": -0.267, "mean_absolute_difference_as_percent_of_the_mean_size": 2.4, "mean_absolute_difference_in_changes_between_members_as_percent_of_their_mean_size": 37.5}}}]}